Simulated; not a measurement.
{"formula": "Ca3PdIn3Sn2", "space_group": "P-62m", "property": "optical response and colour of a metal", "method": {"name": "r²SCAN", "program": "dft", "known_error": "In our tests on 21 metals, its reflectance near 633 nm missed the measured one by 4 percentage points in the median, but by 19 to 28 in copper, TiN and AuAl₂, and in an earlier test by 38 in VN."}, "notes": ["The spectrum is that of independent particles, without local fields or spin–orbit coupling. The free electrons' damping isn't calculated, but taken as 0.1 eV. The transitions between bands are smeared by 0.1 eV, and their lifetimes, which would smooth peaks and dips, are left out.", "A reflectance is a flat surface's at normal incidence, and the colour is that of its mirror reflection in daylight. They and ε are means over polarisations. The film is free-standing and has that mean ε, and the sunlight is AM1.5G. The sphere is far smaller than the wavelength, and a value for a range is a mean over photon energy. The dip is the lowest clear local minimum from 390 to 750 nm, and its place is only rough.", "The lowest plasmon is taken as the first energy at which ε₁ rises through zero with an ε₂ under 2, or under 5 if that zero is sharp. The strongest peak of energy loss can lie far higher. Over 8 eV ε₁ often grazes zero, so the plasmon can be many eV wide, and another zero could have counted. Its energy hasn't been tested against measurement."], "values": {"unscreened_plasma_energy_of_free_electrons_eV": 3.33, "polarisation_of_plasmon_and_onset": "none, as they are those of the mean ε", "lowest_plasmon_eV": 11.97, "interband_onset_eV": null, "reflectance_percent": {"450 nm": 50, "550 nm": 60, "633 nm": 62, "650 nm": 62}, "permittivity_at_633_nm": {"ε1": -5.1, "ε2": 27}, "dip_in_reflectance": {"wavelength_nm": 430, "reflectance_percent": 48}, "interband_ε2": {"0.5 eV": 24, "0.75 eV": 19, "1 eV": 29, "1.25 eV": 36, "1.5 eV": 27, "2 eV": 25, "3 eV": 12, "5 eV": 5.5}, "plasmonic_quality_−ε1/ε2_at_633_nm": 0.19, "colour_CIELAB": {"L*": 82, "a*": 0, "b*": 9, "C*": 9}, "sunlight_absorbed_by_an_opaque_piece_percent": 42, "daylight_through_a_10_nm_film_percent": 22, "width_of_hyperbolic_range_eV": 0.0, "absorption_of_a_small_sphere_in_water_um2_per_um3": {"400 to 700 nm": 17, "700 to 1350 nm": 4.3}, "mean_interband_ε2_from_800_to_2500_nm": 28}, "structure": {"cell": {"a": 7.606, "c": 4.549}, "sites": [["Ca", "3f", 0.4064, 0, 0], ["Pd", "1a", 0, 0, 0], ["In", "3g", 0.7658, 0, 0.5], ["Sn", "2d", "1/3", "2/3", 0.5]], "relaxed_in": "r²SCAN", "starting_structure": "a calculated one from the Alexandria database"}, "ground_state": {"method": "r²SCAN", "program": "dft", "energy_above_hull_meV_per_atom": 0, "magnetic_order": "none"}, "notes_on_the_results": {"notes": ["The free electrons' plasma energy is 3.33 eV (3.3 across c and 3.4 along c). The mean ε₁ first rises through zero at 0.60 eV, but with an ε₂ of 25 that is too damped to count as a plasmon. The lowest zero that is sharp, or has little loss, is the plasmon at 11.97 eV.", "Up to 8 eV, the mean ε₂ of the transitions between bands has a local peak of 36 at 1.2 eV. It is already over 1 at 0.3 eV, the lowest energy that is looked at, so no onset is given. A clear window, in which it stays under 1 just above the plasmon, is looked for only where the plasmon lies under 5 eV.", "Between 0.5 and 5 eV, a small sphere of it in water absorbs with its most prominent peak at 2.58 eV, where its cross-section for each volume is 24 μm² per μm³ and ε is −1.4 + 5.3i for the polarisation that absorbs most. By 5 eV that cross-section has risen further, to 101. The sphere's plasmon needs ε₁ near −3.5 and a small ε₂.", "From 2.71 eV to 4.30 eV, ε₁ is negative for one polarisation and positive for another, and that is the widest of several such stretches. But to count as hyperbolic it has to be larger in size than ε₂ in both, and no such range is 0.05 eV wide. Within that stretch it comes nearest at 3.14 eV, where ε is −8.5 + 14i across c and 4.6 + 7.2i along c."]}, "run_times": {"this_property": ["r²SCAN single point with independent-particle optics (9 atoms, 360 k-points, 142 bands, k·p interpolation between the k-points): 2.4 min on 4 vCPUs (AMD EPYC)."]}}